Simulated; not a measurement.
{"material": "amorphous As₄₅In₁₅Se₄₀", "nominal_atomic_percent": {"As": 45.0, "In": 15.0, "Se": 40.0}, "how_its_cells_were_made": "A learned potential (a NEP) cooled 6 melts of about 100 atoms (starting temperature 1200 K) at 0.7 K/ps, under 0.3 GPa, and another, PET-MAD, annealed them. VASP, in r²SCAN+rVV10 without spin, then relaxed each glass's atoms and volume at 0 K. The melts were cooled under a load, which was chosen to bring six trial glasses near their measured densities. So fast a quench leaves more disorder than a real glass has, and the composition may really crystallise or unmix.", "cell": "Number 2 of 6. One cell's values scatter about the glass's.", "atoms_in_the_cell": {"As": 45, "In": 15, "Se": 40}, "structure": {"method": "A learned potential's quench, last relaxed in r²SCAN+rVV10 by our DFT code.", "cubic_cell_side_angstrom": 14.037, "positions_angstrom": {"As": [[10.8, 6.0, 13.2], [2.21, 6.74, 4.13], [13.15, 2.71, 1.82], [3.57, 0.88, 10.55], [8.42, 7.04, 7.21], [1.33, 1.9, 4.44], [11.78, 11.75, 12.55], [8.03, 7.84, 4.88], [13.25, 5.59, 13.18], [5.57, 10.44, 12.3], [10.98, 6.7, 10.79], [11.03, 1.49, 2.14], [9.47, 2.76, 11.28], [11.6, 3.68, 10.24], [13.71, 8.95, 11.58], [11.35, 6.03, 3.89], [0.87, 5.41, 2.55], [10.44, 13.85, 13.05], [8.25, 8.63, 11.34], [10.82, 8.42, 13.94], [9.39, 10.24, 6.64], [9.98, 2.87, 3.89], [4.5, 6.83, 13.11], [0.29, 0.66, 2.57], [3.7, 8.79, 2.54], [0.73, 9.45, 6.24], [12.34, 1.55, 9.23], [0.39, 2.1, 7.86], [11.25, 9.13, 11.56], [13.36, 1.27, 5.79], [11.08, 5.03, 6.15], [12.66, 3.27, 12.46], [7.37, 10.83, 10.58], [10.27, 8.22, 3.89], [13.48, 6.55, 10.89], [7.82, 5.48, 4.2], [11.4, 8.99, 5.9], [8.52, 12.37, 13.68], [13.97, 10.28, 9.47], [9.58, 4.94, 2.6], [8.61, 4.65, 6.37], [6.49, 7.38, 10.13], [13.75, 3.76, 4.0], [4.54, 8.47, 11.22], [10.89, 7.15, 7.45]], "In": [[0.64, 13.7, 12.84], [6.74, 12.26, 2.95], [3.43, 11.59, 4.94], [0.59, 10.06, 14.0], [2.55, 5.13, 6.28], [4.77, 1.11, 5.26], [3.13, 8.76, 8.77], [3.25, 12.47, 1.37], [11.17, 13.03, 7.1], [5.66, 12.52, 7.51], [4.2, 4.8, 10.13], [5.36, 4.83, 2.97], [7.49, 1.9, 1.04], [6.6, 1.73, 8.87], [2.58, 3.35, 13.45]], "Se": [[8.19, 3.63, 9.41], [6.28, 5.49, 11.67], [2.56, 5.69, 12.02], [4.24, 6.38, 8.02], [2.46, 8.15, 0.56], [5.62, 13.67, 10.16], [2.17, 11.1, 9.44], [6.22, 10.16, 8.55], [6.71, 13.9, 13.67], [9.63, 12.12, 5.2], [12.81, 8.54, 1.18], [3.13, 9.19, 6.06], [9.93, 2.54, 0.28], [13.15, 12.69, 10.82], [4.57, 2.06, 12.38], [13.06, 12.34, 0.52], [5.6, 7.39, 2.37], [0.51, 8.03, 8.23], [2.46, 11.76, 12.93], [5.99, 3.96, 0.62], [9.1, 12.11, 1.97], [0.13, 7.87, 4.56], [7.16, 9.02, 13.45], [0.41, 4.5, 7.6], [1.59, 11.63, 3.19], [3.28, 13.51, 6.75], [3.98, 2.57, 8.77], [10.55, 1.45, 7.66], [2.01, 0.81, 0.88], [7.08, 0.53, 6.62], [10.33, 11.11, 8.68], [7.86, 1.81, 3.61], [5.15, 10.64, 1.45], [4.71, 3.74, 5.38], [2.77, 4.09, 1.93], [0.77, 2.3, 11.74], [5.98, 11.07, 5.13], [9.6, 0.36, 10.85], [13.71, 13.05, 6.57], [5.02, 0.24, 2.81]]}}, "density": {"method": "The volume that VASP's r²SCAN+rVV10 gave after the learned potential's quench.", "known_error": "It was about 4% under the measured density in 32 chalcogenide glasses and films.", "g_per_cm3": 4.95}, "thermal_conductivity": {"method": "Calculated by the harmonic theory of Allen and Feldman, in r²SCAN+rVV10 without spin, by our plane-wave PAW DFT code. That relaxed the cell's atoms again at its volume, to 0.003 eV/Å, and found its force constants by perturbation theory, at 300 eV and Γ. They were interpolated to 4×4×4 wavevectors, with the long-ranged forces of the Born charges. A mode's diffusivity sums its couplings to the others by the heat flux, and we gave that sum's delta function a Gaussian's standard deviation of 0.44 meV, which is four spacings of the lower half of the modes. The modes have Bose–Einstein statistics, and the structure is frozen at every temperature. Anharmonicity, the long free paths of sound waves, any electrons' heat and a film's interfaces are left out.", "known_error": "It usually reads low, and it failed its check on changes. For about 35 chalcogenide glasses and films at room temperature, it gave a median of about 0.75 of the measured value, and 0.6 to 1.15 for eight in ten. Most bulk selenides read about 0.7, as did Ge₂Sb₂Te₅, the best-measured film, while one laboratory's films and two Te-rich glasses mostly read high. It followed the changes among bulk Ge–Ga–Se glasses, but among like tellurides it did worse than assuming none. Other temperatures are unchecked, and many such glasses soften or crystallise below 600 K.", "at_300_k_w_per_m_k": 0.173, "along_x_y_and_z_at_300_k_w_per_m_k": [0.147, 0.197, 0.177], "by_temperature_w_per_m_k": {"100 K": 0.155, "150 K": 0.166, "200 K": 0.17, "250 K": 0.172, "300 K": 0.173, "400 K": 0.175, "500 K": 0.175, "600 K": 0.176}}, "dielectric_response": {"method": "Perturbation theory in r²SCAN+rVV10 by our DFT code, on one shifted k-point, with the ions' part from the harmonic modes at Γ. One soft mode can dominate that part in a cell.", "known_error": "These weren't checked against measurements, and defect levels in a quenched cell's gap can inflate them. In 99 chalcogenide cells the electronic constant was a median 6% above that of a method in VASP, and the static one 9%. In this cell, the program warned that the k-points may be too few for this response.", "electronic_dielectric_constant": 10.2, "static_dielectric_constant": 20.5, "mean_born_charges_e": {"As": 0.53, "In": 3.25, "Se": -1.82}}, "run_times": ["r²SCAN+rVV10 relaxation, perturbation theory with a field and Allen–Feldman sums in our DFT code (100 atoms): 908 s on 16 vCPUs (AMD EPYC)."]}